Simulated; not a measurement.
{"material": "amorphous SiO₂/largely crystalline HfO₂ with an oxide layer of 75% Ag and 25% C", "family": "dipole layers between amorphous silica and largely crystalline hafnia", "design": {"dopant": "C", "codopant": "Ag", "share": 75}, "added_cations_1e14_per_cm2": {"Ag": 5.44, "C": 1.81}, "method": "Learned potentials made this structure. NEP89 quenched the two films, and PET-MAD relaxed them, and then, with every mass set to 25 u, melted the middle of the stack at 5000 K, held it at 3200 K for 4.5 ps, cooled it to 1400 K in 9 ps and then to 100 K, and relaxed it. r²SCAN at 500 eV (PAW, Γ point, dipole correction) then relaxed it for up to 12 steps, towards 0.12 eV/Å. Atoms tagged 0 stayed where the potentials put them, and those tagged 2 moved as one body. The undoped stacks' and crystalline oxides' values were calculated beforehand in the DFT code, with the same PAW files. A threshold shift is the vacuum step of a blank, which is the same stack with a layer of HfO₂, less this stack's. In trials with C alone, no chain of bonds joined the silica to the hafnia in 12 of 16 cells. The shift of such a cell is that of two separate faces with the oxide between them, and not of a bonded gate stack. About half of the carbon was free CO₂.", "check_against_measurements": "This method missed its check: for six elements, differences between mean shifts were 0.32 V off, where 0.25 was allowed and predicting no change gives 0.44. That supports a large change's direction, and not its size. The other quantities are unchecked. No measured shift was compared for Ag. No measured shift was compared for C.", "limits": "There is no silicon channel, gate metal or fixed charge, and the layer was put at the interface by hand. The potentials have no explicit long-range electrostatics. PET-MAD's energies favour large dipoles more than r²SCAN's do, so it probably exaggerates differences between layers. The slab's free faces can set its gap. The melt's height is fixed by an assumed volume for each oxide, which the added thickness mostly repeats.", "note": "This is one small glass. Its step scatters from glass to glass by 0.6 to 1.2 V, depending on the layer, so only the mean of many is a prediction. A state's shares are as the DFT code divides it among the atoms, and another division would give other shares.", "zero_of_the_shifts": "The blank only adds HfO₂ to HfO₂, which should shift nothing, yet its vacuum step lies 0.26 ± 0.05 V from that of the stack with no layer, for an unknown cause. So the zero of these shifts is unsure by about that much, and those from the blank were mostly more negative than the measured ones.", "threshold_shift_of_all_cells_V": {"mean": -0.906, "standard_error": 0.093, "cells": 125, "mean_from_the_stack_with_no_layer": -0.631}, "r2SCAN": {"vacuum_step_hafnia_less_silica_eV": 0.644, "slab_gap_eV": 1.918, "highest_filled_state_shares": {"Si": 0.0, "O": 0.41, "Hf": 0.03, "Ag": 0.55, "C": 0.01}, "lowest_empty_state_shares": {"Si": 0.11, "O": 0.52, "Hf": 0.0, "Ag": 0.36, "C": 0.0}, "threshold_shift_V": -1.911, "largest_force_left_eV_per_angstrom": 0.106, "dopants": {"Ag": {"effective_coordination_number": 2.27, "oxygen_bond_angstrom": 2.183, "share_of_its_oxygens_on_Si": 0.25, "share_of_its_oxygens_on_Hf": 0.58}, "C": {"effective_coordination_number": 2.92, "oxygen_bond_angstrom": 1.279, "share_of_its_oxygens_on_Si": 0.0, "share_of_its_oxygens_on_Hf": 0.67}}, "Si_O_Si_bridges": 47, "oxygens_on_one_Si": 2, "O_O_bonds": 0}, "structure_from_the_learned_potentials": {"cell_angstrom": [10.5, 10.5, 29.0], "elements": "Si O Si O O O O O O Si O O Si O O O Si O O O Si O O O Si O O O O O Si O Si Si Si Si Si Si O O O O O Si Si O O O Si O O Si O Si Si O O Si O Si O O O O Si O O O O O Si O O O O Hf O O O O Hf O O Hf O Hf Hf O O O O O Hf O Hf O Hf O Hf Hf Hf O Hf O Hf O Hf O Hf O O Hf O O Hf O Hf O O O O O O Hf Hf Hf Hf O O O O Hf O O O O O O O O O Hf O O O O O Ag O Ag C C O O Ag Ag O Ag Ag", "tags": "110101100111101110000000111110101111000111001001001010011001101110010001122221121222121211112112111212122211222112112211121112211222222211112212111111111111111", "positions_angstrom": [[9.315, 3.912, 13.024], [8.474, 2.513, 13.005], [9.562, 9.841, 6.509], [10.197, 7.06, 11.624], [8.583, 8.67, 5.901], [10.243, 3.693, 11.704], [1.619, 1.841, 12.073], [3.155, 3.699, 8.064], [9.185, 4.072, 5.804], [3.396, 5.549, 11.482], [2.31, 0.239, 9.941], [0.087, 9.705, 11.677], [7.934, 8.079, 9.621], [2.905, 9.26, 7.797], [4.027, 8.751, 10.166], [5.726, 3.357, 9.894], [2.667, 9.23, 9.394], [1.441, 1.63, 7.5], [7.373, 2.01, 5.984], [2.531, 6.176, 7.514], [7.741, 3.559, 6.435], [5.068, 5.57, 7.794], [2.299, 7.861, 5.574], [6.284, 1.317, 8.255], [2.739, 0.829, 11.403], [1.32, 2.995, 9.803], [9.482, 8.557, 9.57], [3.897, 1.938, 11.114], [7.432, 0.142, 12.55], [8.574, 0.166, 7.526], [6.98, 9.145, 12.091], [7.752, 3.458, 8.091], [4.002, 8.609, 11.792], [6.904, 2.538, 9.157], [5.015, 3.088, 11.34], [7.442, 1.706, 12.101], [7.122, 0.737, 6.999], [2.515, 6.272, 5.897], [0.587, 4.054, 7.52], [3.147, 9.974, 12.276], [6.025, 2.396, 12.368], [3.456, 5.69, 9.882], [2.121, 0.061, 5.596], [1.067, 1.28, 5.931], [8.627, 6.682, 11.915], [4.037, 5.784, 5.42], [10.129, 0.573, 5.597], [1.509, 8.224, 9.939], [3.575, 5.255, 8.349], [0.416, 9.106, 7.021], [4.6, 4.542, 11.926], [7.108, 8.424, 6.6], [8.447, 5.278, 12.683], [5.492, 5.781, 6.234], [1.964, 9.177, 6.471], [7.092, 9.17, 10.473], [5.451, 8.779, 12.476], [1.657, 3.068, 8.236], [7.347, 8.009, 8.16], [1.254, 3.315, 11.393], [7.883, 6.667, 10.448], [6.373, 9.893, 6.441], [3.463, 7.065, 12.135], [2.1, 4.627, 11.856], [0.111, 8.4, 10.758], [0.985, 2.749, 5.222], [1.237, 5.369, 5.348], [7.781, 1.904, 10.445], [6.233, 7.219, 5.968], [6.572, 4.59, 5.908], [0.334, 4.105, 5.919], [7.946, 7.973, 12.698], [6.363, 6.582, 17.88], [2.371, 8.214, 21.958], [0.608, 3.281, 23.773], [4.12, 7.1, 22.244], [5.866, 5.694, 21.759], [1.092, 9.905, 18.47], [3.21, 4.698, 16.353], [7.624, 0.474, 23.709], [7.621, 8.086, 17.939], [4.116, 3.285, 23.771], [0.614, 0.472, 23.715], [4.114, 1.849, 22.246], [6.227, 9.005, 16.608], [0.62, 7.098, 22.251], [9.426, 6.121, 19.637], [7.612, 3.283, 23.769], [5.367, 3.961, 18.669], [4.165, 6.455, 20.052], [8.9, 8.705, 16.431], [2.568, 1.506, 17.887], [9.362, 4.433, 23.346], [8.082, 4.494, 19.346], [6.052, 5.574, 19.515], [2.358, 0.437, 21.761], [9.133, 10.416, 19.719], [0.191, 4.534, 19.674], [5.812, 0.638, 19.525], [2.362, 4.432, 23.346], [2.643, 0.339, 19.587], [5.864, 2.965, 21.951], [2.266, 5.788, 19.683], [4.112, 5.724, 23.712], [0.61, 1.847, 22.244], [4.126, 8.532, 23.773], [0.193, 8.335, 17.228], [2.588, 4.08, 18.924], [5.865, 4.434, 23.34], [7.62, 8.533, 23.77], [5.87, 8.217, 21.949], [2.848, 6.658, 16.33], [0.351, 1.563, 20.034], [9.363, 5.693, 21.765], [9.497, 3.04, 19.181], [7.73, 1.604, 20.113], [9.373, 9.685, 23.342], [9.373, 8.215, 21.957], [9.435, 6.588, 17.653], [10.415, 3.024, 17.379], [4.256, 9.831, 19.319], [0.625, 8.53, 23.778], [1.242, 7.504, 15.635], [3.85, 3.211, 17.749], [0.62, 1.154, 17.33], [7.615, 1.849, 22.24], [5.873, 9.682, 23.341], [9.451, 8.566, 19.022], [4.742, 2.49, 15.935], [5.867, 0.44, 21.759], [7.611, 5.726, 23.718], [7.62, 7.1, 22.245], [4.116, 0.474, 23.714], [2.361, 2.961, 21.961], [9.368, 0.44, 21.754], [2.356, 5.689, 21.763], [0.67, 7.0, 20.236], [4.671, 9.928, 15.365], [7.601, 6.984, 20.119], [4.106, 1.747, 20.119], [0.614, 5.722, 23.723], [2.371, 9.683, 23.346], [9.241, 0.927, 18.063], [9.362, 2.967, 21.952], [0.524, 10.315, 15.853], [5.66, 1.429, 17.638], [10.064, 4.024, 14.404], [1.42, 4.064, 15.437], [7.207, 9.69, 19.202], [9.861, 0.825, 10.296], [5.112, 8.941, 16.008], [5.767, 1.852, 16.353], [4.432, 7.815, 16.032], [2.048, 7.027, 18.041], [10.499, 9.876, 13.817], [8.128, 0.079, 15.774], [6.796, 1.716, 15.682], [2.589, 10.143, 15.339], [9.387, 5.156, 16.115]]}, "structure_after_r2SCAN": {"cell_angstrom": [10.5, 10.5, 29.0], "elements": "Si O Si O O O O O O Si O O Si O O O Si O O O Si O O O Si O O O O O Si O Si Si Si Si Si Si O O O O O Si Si O O O Si O O Si O Si Si O O Si O Si O O O O Si O O O O O Si O O O O Hf O O O O Hf O O Hf O Hf Hf O O O O O Hf O Hf O Hf O Hf Hf Hf O Hf O Hf O Hf O Hf O O Hf O O Hf O Hf O O O O O O Hf Hf Hf Hf O O O O Hf O O O O O O O O O Hf O O O O O Ag O Ag C C O O Ag Ag O Ag Ag", "tags": "110101100111101110000000111110101111000111001001001010011001101110010001122221121222121211112112111212122211222112112211121112211222222211112212111111111111111", "positions_angstrom": [[9.394, 3.973, 12.974], [8.592, 2.547, 12.964], [9.562, 9.841, 6.509], [10.222, 7.113, 11.597], [8.583, 8.67, 5.901], [10.26, 3.75, 11.606], [1.645, 1.866, 12.049], [3.155, 3.699, 8.064], [9.185, 4.072, 5.804], [3.421, 5.576, 11.476], [2.389, 0.28, 9.922], [0.089, 9.772, 11.573], [7.964, 8.095, 9.612], [2.905, 9.26, 7.797], [4.068, 8.76, 10.147], [5.723, 3.37, 9.88], [2.706, 9.258, 9.399], [1.441, 1.63, 7.5], [7.373, 2.01, 5.984], [2.531, 6.176, 7.514], [7.741, 3.559, 6.435], [5.068, 5.57, 7.794], [2.299, 7.861, 5.574], [6.284, 1.317, 8.255], [2.784, 0.865, 11.396], [1.352, 2.997, 9.796], [9.515, 8.536, 9.501], [3.955, 1.966, 11.158], [7.453, 0.197, 12.524], [8.574, 0.166, 7.526], [7.025, 9.193, 12.081], [7.752, 3.458, 8.091], [4.04, 8.632, 11.776], [6.903, 2.542, 9.163], [5.059, 3.131, 11.358], [7.5, 1.763, 12.112], [7.122, 0.737, 6.999], [2.515, 6.272, 5.897], [0.587, 4.054, 7.52], [3.179, 9.994, 12.244], [6.107, 2.492, 12.373], [3.458, 5.706, 9.872], [2.121, 0.061, 5.596], [1.067, 1.28, 5.931], [8.658, 6.725, 11.909], [4.037, 5.784, 5.42], [10.129, 0.573, 5.597], [1.542, 8.257, 9.924], [3.575, 5.255, 8.349], [0.416, 9.106, 7.021], [4.64, 4.593, 11.908], [7.108, 8.424, 6.6], [8.484, 5.312, 12.655], [5.492, 5.781, 6.234], [1.964, 9.177, 6.471], [7.155, 9.212, 10.46], [5.493, 8.811, 12.436], [1.657, 3.068, 8.236], [7.347, 8.009, 8.16], [1.277, 3.34, 11.379], [7.898, 6.696, 10.447], [6.373, 9.893, 6.441], [3.494, 7.093, 12.119], [2.134, 4.642, 11.841], [0.126, 8.436, 10.708], [0.985, 2.749, 5.222], [1.237, 5.369, 5.348], [7.798, 1.941, 10.435], [6.233, 7.219, 5.968], [6.572, 4.59, 5.908], [0.334, 4.105, 5.919], [7.978, 8.014, 12.683], [6.615, 7.099, 17.558], [2.623, 8.728, 21.649], [0.86, 3.794, 23.464], [4.372, 7.614, 21.936], [6.118, 6.207, 21.45], [1.398, 10.404, 18.17], [3.461, 5.216, 15.968], [7.876, 0.987, 23.401], [7.885, 8.597, 17.604], [4.368, 3.798, 23.463], [0.866, 0.985, 23.407], [4.366, 2.363, 21.938], [6.516, 9.5, 16.233], [0.872, 7.611, 21.943], [9.679, 6.606, 19.339], [7.864, 3.797, 23.46], [5.624, 4.487, 18.355], [4.42, 6.981, 19.741], [9.199, 9.194, 16.103], [2.826, 2.042, 17.604], [9.614, 4.947, 23.038], [8.322, 5.0, 19.037], [6.303, 6.101, 19.202], [2.61, 0.951, 21.453], [9.343, 10.92, 19.431], [0.44, 5.021, 19.415], [6.052, 1.151, 19.221], [2.614, 4.946, 23.038], [2.9, 0.85, 19.294], [6.116, 3.478, 21.643], [2.523, 6.335, 19.379], [4.364, 6.238, 23.404], [0.862, 2.36, 21.936], [4.378, 9.046, 23.464], [0.485, 8.842, 16.955], [2.829, 4.679, 18.511], [6.117, 4.948, 23.032], [7.872, 9.047, 23.462], [6.122, 8.731, 21.641], [3.118, 7.175, 16.015], [0.61, 2.056, 19.725], [9.615, 6.207, 21.457], [9.739, 3.544, 18.919], [7.971, 2.111, 19.808], [9.625, 10.199, 23.034], [9.626, 8.728, 21.649], [9.732, 7.091, 17.353], [10.667, 3.536, 17.119], [4.511, 10.342, 19.023], [0.877, 9.044, 23.47], [1.518, 8.012, 15.311], [4.11, 3.728, 17.439], [0.885, 1.672, 17.07], [7.867, 2.363, 21.932], [6.125, 10.196, 23.033], [9.706, 9.1, 18.69], [4.98, 2.999, 15.608], [6.119, 0.954, 21.45], [7.863, 6.239, 23.41], [7.872, 7.614, 21.937], [4.369, 0.987, 23.406], [2.613, 3.475, 21.652], [9.62, 0.954, 21.446], [2.608, 6.202, 21.454], [0.916, 7.523, 19.913], [4.95, 10.487, 15.049], [7.863, 7.502, 19.798], [4.362, 2.273, 19.796], [0.866, 6.236, 23.415], [2.623, 10.196, 23.038], [9.508, 1.423, 17.784], [9.614, 3.481, 21.644], [0.811, 10.824, 15.609], [5.881, 1.943, 17.323], [10.246, 4.147, 14.279], [1.664, 4.498, 15.15], [7.442, 10.204, 18.859], [9.888, 0.926, 10.303], [5.384, 9.476, 15.663], [6.006, 2.37, 16.049], [4.676, 8.366, 15.676], [2.319, 7.566, 17.717], [10.639, 10.105, 13.694], [8.443, 0.638, 15.544], [7.052, 2.242, 15.398], [2.858, 10.658, 15.061], [9.68, 5.51, 15.938]]}, "run_times": ["melt and quench of 2 cells with the learned potential PET-MAD, 64 runs (159 atoms): 2,135 to 7,452 s each on 4 vCPUs (AMD EPYC, Intel Xeon).", "r²SCAN relaxation, 126 runs (159 atoms): 114 to 886 s each on 16 vCPUs (AMD EPYC, Intel Xeon).", "HSE06 single point, 4 runs (159 atoms): 567 to 666 s each on 16 vCPUs (AMD EPYC, Intel Xeon)."]}